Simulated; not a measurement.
{"formula": "Cs2Ca2US6", "space_group": "C2/m", "property": "band gap", "method": {"name": "HSE06, without phonons or spin–orbit coupling, but for the values that name the coupling", "program": "dft", "known_error": "In our three tests on gaps that end in an empty f level, HSE06 without spin–orbit coupling lay 0 to 1.1 eV above the measured optical gap."}, "notes": ["The change that spin–orbit coupling makes to the gap is from HSE06 made self-consistent with it.", "Coordinates of k are in the reciprocal axes of the conventional cell."], "values": {"band_gap_eV": 2.52, "gap_type": "direct", "valence_top_at": "zone-boundary point k = (0, 1, 0)", "conduction_bottom_at": "zone-boundary point k = (0, 1, 0)", "least_direct_gap_eV": 2.52, "band_gap_with_spin_orbit_eV": 2.32, "gap_type_with_spin_orbit": "indirect, but nearly direct", "least_direct_gap_with_spin_orbit_eV": 2.34}, "structure": {"cell": {"a": 6.991, "b": 12.008, "c": 8.471, "beta": 107.08}, "sites": [["Cs", "4g", 0, 0.1742, 0], ["Ca", "4h", 0, 0.3339, 0.5], ["U", "2c", 0, 0, 0.5], ["S", "4i", 0.2394, 0, 0.3215], ["S", "8j", 0.2159, 0.1523, 0.6796]], "relaxed_in": "r²SCAN+rVV10", "starting_structure": "a calculated one from the Alexandria database"}, "ground_state": {"method": "r²SCAN+rVV10", "program": "dft", "energy_above_hull_meV_per_atom": 35, "band_gap_eV": 1.33, "band_gap_with_spin_orbit_eV": 1.18, "magnetic_order": "none"}, "notes_on_the_results": {"notes": ["The conduction bands are as low at the zone-boundary point k = (0.5, 0.5, −0.5), to within 0.01 eV."]}, "run_times": {"this_property": ["HSE06 single point with band energies, 2 runs (11 atoms): 52 s (12 k-points, bands at 1 k-point) and 2.6 min (48 k-points, bands at 3 k-points) on 16 vCPUs (Intel Xeon).", "HSE06+SOC single point with band energies (11 atoms, 12 k-points, bands at 1 k-point): 4.3 min on 16 vCPUs (Intel Xeon).", "Together these used 2.1 vCPU-hours."]}}